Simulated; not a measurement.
{"formula": "Lu2Ge2O7", "space_group": "P4_12_12", "property": "barrier to an ion's migration", "of": {"ion": "Lu", "charge": 3, "mechanism": "vacancy", "path": "the easiest that leads in all three directions"}, "method": {"name": "r²SCAN in a supercell, on paths from nudged elastic bands in the learned potential PET-MAD", "program": "The DFT code, with UPET 0.3.1 and ASE 3.30 for the paths", "known_error": ""}, "notes": ["The barrier is the least energy, above the lowest form of one isolated vacancy, at which the hops that were found join into one network in three directions. The energy to make the vacancy, its binding to other defects, and zero-point motion are left out.", "The potential's own figures and the size corrections come from structures that the learned potential PET-MAD relaxed and DFT didn't. The potential was trained on r²SCAN, and has no notion of charge.", "Each energy has its own size correction, for the strain between the defect and its periodic copies, which the potential finds in a cell of 176 atoms.", "The search follows a limited number of forms and hops, and can miss a lower path.", "Fixed settings of the search for hops, unless a run says otherwise: BFGS relaxes the defect's forms to 0.015 eV/Å or for 150 steps, whichever comes first. Each hop is first relaxed halfway along, in up to 5 of the roomiest ways past the atoms in between. Only hops that may bear on a barrier, and a few more, get a band, by one of those ways. Another way gets one only if its middle lies below that band's top, so a lower way can be missed. A band starts with 5 to 9 images between its ends, and has springs of 1 eV/Å² and the improved tangent. FIRE moves it to 0.3 eV/Å or for 25 steps, and then, with its top image climbing and looser limits for the others, to 0.04 eV/Å or for 80 steps. A band that passes a resting place is split there. A top image that hasn't settled is then moved on its own, by BFGS. A hop is given up if its ends relax to other places, if over 0.12 eV/Å is left on its top image, or if an atom jumps over 2.2 Å between images. In a larger cell BFGS relaxes each form and saddle to 0.01 eV/Å or for 110 steps, with a saddle kept from moving along its unstable mode, or along its band if none is found. It counts as lost there if its fastest atom's distance to one of its 4 nearest neighbours changes by over 0.3 Å. Any band still running 120 minutes into the search is stopped, and so is any relaxation at 180 minutes.", "Fixed settings of the denser bands in PET-MAD: up to 12 hops that still have no saddle, and may decide the easiest path or the barrier that was asked for, get such bands from two starts, and keep the lower. Those have 7 to 35 images between their ends, whatever number the run has set, and springs of 5 eV/Å². FIRE moves them whole for up to 250 steps, and only then do their top images climb, by BFGS. They are given up 220 minutes into the search, and in this potential the search's other two limits on time are 180 minutes longer than usual.", "Fixed settings of DFT's correction of a hop: it takes up to 10 quasi-Newton steps, which start from the potential's force constants and move no atom over 0.2 Å. They end once the next is predicted to change the energy by under 0.02 eV, or 0.06 after the last that is allowed, and that change is added. A saddle whose first forces reach 0.15 eV/Å (rms) is also tested by a step off it, if any step is left.", "The remaining notes are on the crystal's structure and ground state.", "A real form can lie above another if it is made at high pressure or temperature. DFT can also misrank two forms, as r²SCAN puts rutile above anatase, and hcp Co above bcc.", "The gap in r²SCAN is typically 20 to 30% too narrow, by our tests."], "caution": "Some of these results are doubtful; see the notes after them.", "values": {"barrier_in_all_three_directions_eV": 2.6, "hops_calculated_in_DFT": [{"between": "two Lu sites", "length_Å": 3.56, "direction": "along ⟨101⟩", "saddle_above_the_lowest_form_eV": 2.6}, {"between": "two Lu sites", "length_Å": 3.76, "saddle_above_the_lowest_form_eV": 2.69}], "neighbours_of_the_moving_ion": {"at_the_limiting_saddle": "4 O at 1.98 to 2.24 Å", "nearest_other_atom_there": "O at 2.92 Å", "nearest_O_there_had_they_not_moved": "1.60 to 2.35 Å", "nearest_O_when_it_is_on_its_lattice_site": "7 at 2.18 to 2.51 Å"}, "size_correction_in_the_barrier_eV": 0.13, "by_the_learned_potential_alone": {"barrier_in_all_three_directions_eV": 2.42, "energies_along_the_limiting_hop_without_size_correction_eV": [0.0, 0.35, 1.34, 2.09, 2.29, 1.99, 1.02, 0.34, 0.01], "limiting_hop_bows_by_Å": 1.0}}, "structure": {"cell": {"a": 6.726, "c": 12.235}, "sites": [["Lu", "8b", 0.1271, 0.3559, 0.1143], ["Ge", "8b", 0.101, 0.1496, 0.6322], ["O", "4a", 0.8045, 0.8045, 0], ["O", "8b", 0.0362, 0.0783, 0.871], ["O", "8b", 0.0646, 0.6624, 0.1793], ["O", "8b", 0.1429, 0.3216, 0.2938]], "relaxed_in": "r²SCAN", "starting_structure": "a calculated one from the Materials Project"}, "ground_state": {"method": "r²SCAN", "program": "dft", "energy_above_hull_meV_per_atom": 18, "magnetic_order": "none"}, "notes_on_the_results": {"notes": ["The supercell has 88 atoms and repeats every 9.5 Å, with the crystal's lattice held. The vacancy is made by removing Lu³⁺, against a uniform background charge, so no polaron goes with it. A real vacancy may take a lower charge than that.", "The path also needs 1 other kind of hop, with a lower saddle, which this calculation left to the potential.", "On the potential's vacancy and saddle, r²SCAN found forces of 0.14 eV/Å (rms). Relaxing them in r²SCAN moved atoms by up to 0.08 Å. That took 1 step for the vacancy and 1 step for the saddle.", "Of 3 candidate hops, the potential has a finished band for each. With no correction for the cell's size, it has the limiting hop's top at 2.29 eV. The lowest hop that this calculation left to the potential is one of 3.54 Å along ⟨111⟩, with its top at 1.39 eV.", "The easiest path takes 2.60 eV, by a calculation that rests partly on structures which only the potential relaxed.", "In the supercell the potential has 2.29 eV for the saddle that limits its own easiest path, and on the same structures, with no atom moved, a second potential, PET-OMat, has 2.33 eV.", "The remaining notes are on the crystal's structure and ground state.", "The crystal lies 18 meV per atom above another structure of this formula, one built by analogy with a form of Ho₂Ge₂O₇, in space group Fd-3m."]}, "run_times": {"this_property": ["The learned potential PET-MAD, relaxations and nudged elastic bands for a vacancy's hops, then single points of the smaller cell in PET-OMat (87 atoms, at least 3 paths, minima and saddles relaxed again with 175 atoms): 2.5 min on 16 vCPUs (Intel Xeon).", "The learned potential PET-MAD, finite-difference Hessian to precondition DFT's steps, 3 runs (87 atoms): 87 to 88 s each on 4 vCPUs (AMD EPYC), summing to 4.4 min.", "r²SCAN single point, 7 runs (87 atoms, 1 k-point, charged cell): 27 to 35 s each on 4 vCPUs (AMD EPYC), summing to 3.5 min.", "Together these used 71 vCPU-minutes."]}}